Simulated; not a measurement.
{"formula": "MgTe2O5", "space_group": "Pbcn", "property": "Seebeck coefficient against doping and temperature", "of": {"carriers": "electrons"}, "method": {"name": "Boltzmann equation at a constant relaxation time, on HSE06's bands with spin–orbit coupling, as our own script fitted them to its levels and r²SCAN's", "program": "The DFT code and BoltzTraP2 26.3.1", "known_error": "In our only tests with gaps over 1 eV in r²SCAN, on three oxides and TiCoSb, whose gaps reach 2.2 eV, it fell short of all 14 measured coefficients, typically by a third. Our checks add no k-points between the lines that a note describes, so a value can occasionally be off by several times what they show, above all where many bands cross near an edge, as in a supercell."}, "notes": ["Each mass is that of one parabolic band with as many electrons and the same conductivity or Seebeck coefficient.", "The values without an axis are for grains of all orientations side by side.", "While one sign of carrier conducts, the coefficient depends on how the relaxation time changes with energy, and not on its length. The second set of values has scattering in proportion to the density of states, which in doped crystals missed measurements by more, nearly always falling short, and sometimes had the wrong sign.", "Doping only moves the Fermi level in the static crystal's bands, which is crude at 10²¹ per cm³. Phonon drag and polarons are left out, and whether the crystal can be so doped or so heated isn't calculated.", "The remaining notes are on the crystal's structure and ground state.", "The gap in r²SCAN is typically 20 to 30% too narrow, by our tests."], "values": {"net_doping_per_cm3": [1e+18, 1e+19, 1e+20, 1e+21], "seebeck_coefficient_microvolt_per_K": {"300 K": [-527, -331, -157, -52], "600 K": [-641, -444, -254, -100], "900 K": [-704, -506, -311, -137]}, "seebeck_coefficient_with_scattering_by_density_of_states_microvolt_per_K": {"300 K": [-467, -271, -92, -8], "600 K": [-557, -360, -169, -37], "900 K": [-622, -424, -230, -78]}, "seebeck_coefficient_by_axis_microvolt_per_K": {"a": {"300 K": [-522, -326, -151, -36], "600 K": [-632, -434, -245, -100], "900 K": [-703, -505, -311, -148]}, "b": {"300 K": [-532, -336, -161, -49], "600 K": [-638, -440, -249, -81], "900 K": [-688, -490, -294, -109]}, "c": {"300 K": [-526, -330, -157, -57], "600 K": [-645, -448, -259, -109], "900 K": [-712, -514, -320, -148]}}, "conductivity_over_relaxation_time_1e18_per_ohm_m_s": {"300 K": [0.025, 0.25, 2.4, 17], "600 K": [0.021, 0.21, 2.0, 15], "900 K": [0.017, 0.17, 1.6, 13]}, "conductivity_over_relaxation_time_by_axis_1e18_per_ohm_m_s": {"a": {"300 K": [0.011, 0.11, 1.0, 5.8], "600 K": [0.0082, 0.082, 0.77, 5.2], "900 K": [0.0064, 0.064, 0.61, 4.8]}, "b": {"300 K": [0.023, 0.23, 2.2, 16], "600 K": [0.019, 0.19, 1.8, 13], "900 K": [0.015, 0.15, 1.4, 10]}, "c": {"300 K": [0.042, 0.42, 4.0, 29], "600 K": [0.035, 0.35, 3.3, 26], "900 K": [0.029, 0.29, 2.8, 23]}}, "fermi_level_above_the_conduction_band_bottom_eV": {"300 K": [-0.09, -0.03, 0.05, 0.19], "600 K": [-0.25, -0.13, 0.0, 0.17], "900 K": [-0.44, -0.26, -0.08, 0.14]}, "conductivity_mass_in_electron_masses": {"300 K": [1.1, 1.1, 1.2, 1.7], "600 K": [1.4, 1.4, 1.4, 1.9], "900 K": [1.7, 1.7, 1.8, 2.2]}, "seebeck_mass_in_electron_masses": {"300 K": [1.3, 1.3, 1.4, 1.8], "600 K": [1.6, 1.6, 1.6, 1.8], "900 K": [1.7, 1.7, 1.7, 1.8]}, "highest_power_factor_over_relaxation_time_1e10_W_per_m_K2_s": {"300 K": 7.3, "600 K": 17, "900 K": 25}, "doping_at_that_power_factor_per_cm3": {"300 K": 4e+20, "600 K": 4e+20, "900 K": 7e+20}, "seebeck_coefficient_at_that_power_factor_microvolt_per_K": {"300 K": -93, "600 K": -151, "900 K": -166}, "with_a_coefficient_of_at_least_100_microvolt_per_K": {"highest_power_factor_over_relaxation_time_1e10_W_per_m_K2_s": {"300 K": 7.2}, "doping_at_that_power_factor_per_cm3": {"300 K": 3e+20}, "seebeck_coefficient_at_that_power_factor_microvolt_per_K": {"300 K": -100}}, "gap_of_these_bands_eV": 3.33}, "structure": {"cell": {"a": 7.291, "b": 10.697, "c": 5.988}, "sites": [["Mg", "4c", 0, 0.0574, 0.25], ["Te", "8d", 0.1347, 0.3455, 0.009], ["O", "4c", 0, 0.4372, 0.25], ["O", "8d", 0.1485, 0.066, 0.5504], ["O", "8d", 0.1897, 0.2051, 0.1832]], "relaxed_in": "r²SCAN", "starting_structure": "a measured one from the Crystallography Open Database"}, "ground_state": {"method": "r²SCAN", "program": "dft", "energy_above_hull_meV_per_atom": 10, "magnetic_order": "none"}, "notes_on_the_results": {"notes": ["The bands are r²SCAN's, corrected by a fit to HSE06's own levels at 35 k-points. Near the edges the fit misses a point that is left out of it by about 1 meV, on average.", "The bands have a gap of 3.33 eV, against a gap of 2.69 eV in r²SCAN with spin–orbit coupling.", "Within 0.3 eV of their bottom, the conduction bands have minima at Γ (one valley), at a point near k = (0.5, 0.5, 0.17) (2 valleys, 0.11 eV higher) and at a point near k = (0.5, 0.5, 0.18) (2 valleys, 0.22 eV higher). Here k is in the reciprocal axes of the conventional cell. Valleys with a barrier of under 15 meV between them count as one. Where two bands cross, the interpolation can make the crossing look like a valley.", "The sums count the calculated bands' states within 1.2 eV of the band edges, with BoltzTraP2's limit on the Fermi function's argument (fd._FD_XMAX) set to 60. For the second set, our script finds the mean squared velocity at each energy in bins of 0.005 meV, on up to eight randomly shifted k-meshes.", "BoltzTraP2 interpolated the bands from 558 k-points that symmetry leaves distinct, and misses further points near the edges by about 2 meV. The crystal's lattice planes lie up to 10.7 Å apart, so each k-point near a band edge was put on a line of 16 across the zone, at right angles to those planes. As a check, the sums were repeated with lines of half as many, and with a Fourier series that is smoother from one line to the next, each time with other random shifts. That changes the given tables of Seebeck coefficients and conductivities by 2% or less, with a coefficient's size taken as at least 86 μV/K and at most 500.", "The highest power factor is sought among the dopings of 10¹⁷ to 10²¹ per cm³ that give the coefficient the carriers' own sign, and leave the Fermi level within 0.5 eV of the gap. At 300 K its coefficient is under 100 μV/K in size, so the carriers' own conduction of heat would leave a poor thermoelectric."]}, "run_times": {"this_property": ["r²SCAN+SOC single point with band energies, 7 runs (32 atoms, 24 k-points): from 12 s (bands at 4 k-points) to 70 s (bands at 39 k-points) on 16 vCPUs (AMD EPYC), summing to 5.0 min.", "Gaussian-process model of a hybrid's correction to the bands, 3 runs: 1 s each on 4 vCPUs (AMD EPYC), summing to 3 s.", "HSE06+SOC single point with band energies, 5 runs (32 atoms, 8 k-points, bands at 6 k-points, light settings): 1.7 to 2.6 min each on 32 vCPUs (AMD EPYC), summing to 9.6 min.", "r²SCAN+SOC single point with band energies, 8 runs (32 atoms, 24 k-points): from 86 s to 3.2 min (both of those: bands at 52 k-points) on 16 vCPUs (Intel Xeon), summing to 22 min.", "BoltzTraP2, band interpolation and Boltzmann transport, 3 runs (32 atoms, 10 bands): from 13 s to 16 s (both of those: 558 irreducible k-points) on 4 vCPUs (AMD EPYC), summing to 42 s.", "BoltzTraP2, band interpolation and search for valleys (32 atoms, 10 bands, 146 irreducible k-points): 2 s on 4 vCPUs (AMD EPYC).", "Together these used 12 vCPU-hours."]}}